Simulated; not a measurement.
{"formula": "Li4Ta3NbO12", "space_group": "R3", "property": "point defect", "of": {"defect": "Ti on Ta's site", "site": ["Ta", "3a", 0, 0, 0.8904]}, "method": {"name": "r²SCAN supercell at one k-point, searched from several starting structures in PBEsol, relaxed in VASP, given its energies by single points in our DFT code, corrected for its size, and set against HSE06's band edges", "program": "VASP 6.6.1 for the supercells' structures, with our DFT code for their energies, our DFT code for the band edges and the permittivity, and pydefect 0.10.1 for the correction", "known_error": "Twenty-four acceptors' levels were 0.26 eV from measured ones on average, and mostly too deep; formation energies were 0.5 eV off for Schottky and Frenkel pairs, nearly all in halides, and a like calculation of neutral oxygen vacancies was 0.8 eV off. All those tests but the oxygen vacancies' had VASP's energies for the supercells, and not our DFT code's. The cells weren't relaxed again in our DFT code, which would usually change the energies only slightly."}, "notes": ["Where Ti has a partly filled d or f shell, its levels are less sure, since r²SCAN misplaces such a shell.", "The remaining notes are on the crystal's structure and ground state.", "In a wide-gap oxide of Ti, V, Nb, Ta, Mo or W, the gap in r²SCAN is typically 0 to 15% below the measured edge of absorption, by our tests."], "caution": "Some of these results are doubtful; see the notes after them.", "structure": {"cell": {"a": 5.136, "c": 27.638}, "sites": [["Li", "3a", 0, 0, 0], ["Li", "3a", 0, 0, 0.2489], ["Li", "3a", 0, 0, 0.4987], ["Li", "3a", 0, 0, 0.7482], ["Ta", "3a", 0, 0, 0.1405], ["Ta", "3a", 0, 0, 0.3905], ["Ta", "3a", 0, 0, 0.8904], ["Nb", "3a", 0, 0, 0.6402], ["O", "9b", 0.0459, 0.7025, 0.3567], ["O", "9b", 0.0469, 0.3439, 0.1067], ["O", "9b", 0.0469, 0.3436, 0.6066], ["O", "9b", 0.0471, 0.703, 0.8567]], "relaxed_in": "r²SCAN", "starting_structure": "an ordered model of a disordered alloy, made by putting other elements into a structure from the Materials Project or the Crystallography Open Database and relaxing it with the learned potential PET-OMat"}, "values": {"host_band_gap_eV": 5.18, "stable_charges": null, "transition_levels": [{"charges": "+3/+2", "above_valence_band_eV": null, "below_conduction_band_eV": null}, {"charges": "+2/+1", "above_valence_band_eV": null, "below_conduction_band_eV": null}, {"charges": "+1/-1", "above_valence_band_eV": null, "below_conduction_band_eV": null}], "formation_energy_with_fermi_level_at_valence_band_top_eV": {"+3": null, "+2": null, "+1": null, "-1": 2.95}, "formation_energy_with_fermi_level_in_mid_gap_eV": 0.36, "growth_for_these_energies": {"favours_the_defect": "most", "chemical_potentials_from_elements_at_0_K_eV": {"Ti": -7.78, "Ta": -8.36}, "in_equilibrium_with": ["O₂ gas at 1000 K and 1 bar", "solid LiNbO₃ from the Materials Project", "solid TiO₂ from the Materials Project", "solid Li₂TiO₃ from the Materials Project"]}, "unpaired_electrons": {"+3": null, "+2": null, "+1": null, "-1": 0}}, "ground_state": {"method": "r²SCAN", "program": "our DFT code", "energy_above_hull_meV_per_atom": 1, "magnetic_order": "none"}, "notes_on_the_results": {"notes": ["Charges from +3 to −1 were calculated, in a supercell of 80 atoms whose images lie 10.3 Å apart. There, at one mean-value k-point, away from Γ, VASP relaxed 16 defect structures with PBEsol, and then, with r²SCAN, the best at each charge that the defect held. A relaxation stops, often at its first step in the second functional, once it is predicted to gain under 4 meV more in the first or 8 meV in the second, and that gain is counted. One that runs out of steps may have up to 50 meV left. The size correction (after Kumagai and Oba) uses a static permittivity of 32 to 41 by axis. Of three sites it is on the one that is lowest at a charge of −1, by 0.07 and 0.09 eV in PBEsol. Its other charges were started only there, and on another site its levels may differ.", "Aligned by the mean electrostatic potential, HSE06's valence-band top lies 0.73 eV below r²SCAN's, and its conduction-band bottom 0.34 eV above r²SCAN's, whose gap is 4.12 eV with the supercell's settings. These values leave out spin–orbit coupling, which narrows the ground state's gap by 0.08 eV. Unless it is said below, a deep level stays put while those edges move, so its depth changes by that edge's shift.", "The formation energies and levels are from single points in our DFT code with r²SCAN, at the same k-point, on the structures that VASP relaxed: the perfect cell's and the defect's at charges of +3, +2, +1, 0 and −1, and also as the trapped hole distorts it. The elements' energies are our DFT code's too, as the chemical potentials are. The structures, the spins, the orbitals that decide which states count and the relaxation that follows a capture are VASP's. So are r²SCAN's own gap and band edges above.", "At a charge of −1, it has 6 O at 1.86 to 2.11 Å, where Ta had 6 O at 1.90 to 2.08 Å. At a charge of +2, with one unpaired electron and 87% of the atoms' spin on two O, it has 6 O at 1.82 to 2.13 Å, where Ta had 6 O at 1.90 to 2.08 Å, and lies 0.6 Å off the site, and 2 O atoms have moved 0.7 to 0.9 Å off their sites. At a charge of +3, it has 5 O at 1.78 to 2.05 Å, where Ta had 6 O at 1.90 to 2.08 Å, and lies 0.6 Å off the site, and one O atom has moved 1.5 Å off its site.", "These energies put the crystal 1 meV per atom above its competing phases of other formulas, which is within the functional's error, so it is taken as level with them, which narrows the chemical potentials' range or fixes them.", "The following capture's numbers are only for information, and aren't settled, since one of its two states is never stable. At a charge of 0 the defect can capture an electron from the conduction-band bottom, which frees 4.14 eV. The atoms then move, by 2.3 amu^½ Å in mass-weighted distance, and give 1.35 eV to phonons, so the emission peaks at 2.79 eV. Of that relaxation, 0.39 eV is the correction for the cell's size, mostly for the ions' polarisation beyond it. The motion and its forces are only those within the cell. By the forces that set off that motion, the phonons' mean energy is 57 meV, and so the Huang–Rhys factor is 24. That makes the band 0.65 eV wide at half its height in the cold, and 0.73 eV at 300 K. The two states' parabolas cross 1.4 eV up, which is the classical barrier to capture without light. Any error in HSE06's gap passes into these energies. This capture is at the level (0/−1), 1.04 eV above the valence-band top and 4.14 eV below the conduction-band bottom. That isn't among the levels above, since the state at a charge of 0 misses being stable by 0.16 eV where it comes nearest. In that state the hole traps itself. 73% of its orbital is on one O. The O's bond to Ti, of 1.86 Å, lengthens by 0.22 Å, its 2 bonds to Li, of 2.02 to 2.19 Å, change by between −0.01 and +0.28 Å, and its bond to Ta, of 2.05 Å, lengthens by 0.13 Å.", "The closed shell at a charge of +1 came out unstable beside a stable open one, from whose structure it wasn't started. So a lower form or spin of it may have been missed, and its energy and levels aren't settled.", "With the Fermi level at the valence-band top, the formation energy is 1.91 eV at a charge of 0. By these runs that charge is never stable.", "O₂ is taken as no richer than at 1000 K and 1 bar, and all else is at 0 K. With the Fermi level near enough to the valence-band top, or less than 2.23 eV below the conduction-band bottom, its energy is below zero, so it would form until it had pushed the Fermi level back.", "Its structure at a charge of +1 isn't described here, and may differ by bonds that are broken or made. This Ti has no valence electron left to give once the defect's charge is −1, so at +3 the further holes are on the host's atoms, some of which may have formed a new bond. Only the nearest neighbours are listed, so longer bonds may be left out. In such a compound of Nb and Ta, HSE06's gap may be too wide as well as too narrow, and the levels' depths err with it. The edges' error also passes into the formation energies of charged states, and of those with a shallow or localised carrier.", "With two or more holes, this defect may have a lower structure than the search found, since two O atoms can then bond, and not every pair was tried. So the values that this is likeliest to change aren't given, and the others are for the structures that were found.", "At one or more charges, the potentials at the distant atoms, on which the correction for the supercell's size is aligned, disagree among themselves. So that correction is unusually uncertain there, and the values that it's likeliest to spoil aren't given."]}, "run_times": {"this_property": ["Our DFT code, r²SCAN single point, 8 runs: from 9 s (20 atoms, 49 k-points) to 66 s (80 atoms, 1 k-point, spin-polarised) on 4 vCPUs, summing to 3.8 min.", "Our DFT code, HSE06 single point with band energies (20 atoms, 32 k-points, bands at 4 k-points): 54 s on 16 vCPUs (AMD EPYC).", "Our DFT code, r²SCAN single point with band energies, 2 runs (20 atoms, 108 k-points): 15 s (bands at 4 k-points) and 31 s (bands at 14 k-points) on 4 vCPUs.", "Our DFT code, r²SCAN DFPT Γ-point phonons, permittivity and Born charges with their ground state (20 atoms, 49 k-points, 49-point k-mesh for the density and further k-points of its own for the field's response): 32 s on 16 vCPUs (AMD EPYC).", "pydefect, finite-size charge corrections, 25 runs: 1 to 3 s each on 4 vCPUs, summing to 58 s.", "Its runs, timed or not, include those on the perfect crystal, and any on an element, but not those behind its hull of competing phases."]}}